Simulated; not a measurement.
{"series": "decomposition of an adsorbed fragment, as the crystal changes (reaction: SiH₂* → SiH* + H*; face: (001)-2×1; cover of the other sites: none; site: the two atoms of one dimer, bridged; strain: strained by +1.5% in its plane)", "what_changes": "the crystal", "about": "These values are gathered from the members' own records, and the series may have further members that aren't given here. A pair of members is compared in the methods that have both. The methods disagree on it if two put it in opposite orders, each by more than any stated margin, and it's otherwise too close to tell if one is within that margin. Signs are counted likewise. A percentage is null where the mean size is within the margin. Agreement between methods doesn't show that they're right.", "quantities": [{"quantity": "the barrier from the lowest earlier minimum on the surface to the saddle, in eV", "methods_and_checks": ["Plane-wave PAW DFT on slabs in the DFT code, with no zero-point terms. A learned potential proposed the structures, r²SCAN+rVV10 converged them, and any other method is a single point on those. This sort of step missed our check against measurements. Against a barrier that we estimated from the measured lifetime of SiH₃ on Si(001) and an assumed prefactor, with zero-point terms added and the lowest of our mechanisms, r²SCAN+rVV10 was 0.34 eV too low (36% of its size). On the same structures the error was 0.34 eV (37%) in HSE06-D3(BJ), 0.53 eV (56%) in rev-vdW-DF2, 0.40 eV (43%) in RPBE. RPBE has no dispersion term, so can put a state that dispersion binds, as it does a large adsorbed molecule, far too high. The methods' agreement is therefore also counted without it."], "members": [{"member": "Ge, bridging the two atoms of one dimer (Ge and Ge)", "r²SCAN+rVV10": 1.39, "HSE06-D3(BJ)": 1.52, "rev-vdW-DF2": 1.2, "RPBE": 1.3}, {"member": "Si, bridging the two atoms of one dimer (Si and Si)", "note": "Its own record lists a doubt.", "r²SCAN+rVV10": 1.11, "HSE06-D3(BJ)": 1.22, "rev-vdW-DF2": 1.01, "RPBE": 1.05}], "agreement": {"margin": 0.03, "all methods but RPBE": {"on_each_member's_sign": {"agree": 2, "disagree": 0}, "on_each_pair's_order": {"agree": 1, "disagree": 0}}, "all methods": {"on_each_member's_sign": {"agree": 2, "disagree": 0}, "on_each_pair's_order": {"agree": 1, "disagree": 0}}, "HSE06-D3(BJ) against r²SCAN+rVV10": {"on_each_member's_sign": {"agree": 2, "disagree": 0}, "on_each_pair's_order": {"agree": 1, "disagree": 0}, "mean_difference": 0.12, "mean_absolute_difference_as_percent_of_the_mean_size": 9.6, "mean_absolute_difference_in_changes_between_members_as_percent_of_their_mean_size": 7.1}, "rev-vdW-DF2 against r²SCAN+rVV10": {"on_each_member's_sign": {"agree": 2, "disagree": 0}, "on_each_pair's_order": {"agree": 1, "disagree": 0}, "mean_difference": -0.145, "mean_absolute_difference_as_percent_of_the_mean_size": 11.6, "mean_absolute_difference_in_changes_between_members_as_percent_of_their_mean_size": 32.1}, "RPBE against r²SCAN+rVV10": {"on_each_member's_sign": {"agree": 2, "disagree": 0}, "on_each_pair's_order": {"agree": 1, "disagree": 0}, "mean_difference": -0.075, "mean_absolute_difference_as_percent_of_the_mean_size": 6.0, "mean_absolute_difference_in_changes_between_members_as_percent_of_their_mean_size": 10.7}}}, {"quantity": "the largest rise on the whole way from the reactants to the products, any desorption included, in eV", "methods_and_checks": ["Plane-wave PAW DFT on slabs in the DFT code, with no zero-point terms. A learned potential proposed the structures, r²SCAN+rVV10 converged them, and any other method is a single point on those. This sort of step missed our check against measurements. Against a barrier that we estimated from the measured lifetime of SiH₃ on Si(001) and an assumed prefactor, with zero-point terms added and the lowest of our mechanisms, r²SCAN+rVV10 was 0.34 eV too low (36% of its size). On the same structures the error was 0.34 eV (37%) in HSE06-D3(BJ), 0.53 eV (56%) in rev-vdW-DF2, 0.40 eV (43%) in RPBE. RPBE has no dispersion term, so can put a state that dispersion binds, as it does a large adsorbed molecule, far too high. The methods' agreement is therefore also counted without it."], "members": [{"member": "Ge, bridging the two atoms of one dimer (Ge and Ge)", "r²SCAN+rVV10": 1.39, "HSE06-D3(BJ)": 1.52, "rev-vdW-DF2": 1.2, "RPBE": 1.3}, {"member": "Si, bridging the two atoms of one dimer (Si and Si)", "note": "Its own record lists a doubt.", "r²SCAN+rVV10": 1.11, "HSE06-D3(BJ)": 1.22, "rev-vdW-DF2": 1.01, "RPBE": 1.05}], "agreement": {"margin": 0.03, "all methods but RPBE": {"on_each_member's_sign": {"agree": 2, "disagree": 0}, "on_each_pair's_order": {"agree": 1, "disagree": 0}}, "all methods": {"on_each_member's_sign": {"agree": 2, "disagree": 0}, "on_each_pair's_order": {"agree": 1, "disagree": 0}}, "HSE06-D3(BJ) against r²SCAN+rVV10": {"on_each_member's_sign": {"agree": 2, "disagree": 0}, "on_each_pair's_order": {"agree": 1, "disagree": 0}, "mean_difference": 0.12, "mean_absolute_difference_as_percent_of_the_mean_size": 9.6, "mean_absolute_difference_in_changes_between_members_as_percent_of_their_mean_size": 7.1}, "rev-vdW-DF2 against r²SCAN+rVV10": {"on_each_member's_sign": {"agree": 2, "disagree": 0}, "on_each_pair's_order": {"agree": 1, "disagree": 0}, "mean_difference": -0.145, "mean_absolute_difference_as_percent_of_the_mean_size": 11.6, "mean_absolute_difference_in_changes_between_members_as_percent_of_their_mean_size": 32.1}, "RPBE against r²SCAN+rVV10": {"on_each_member's_sign": {"agree": 2, "disagree": 0}, "on_each_pair's_order": {"agree": 1, "disagree": 0}, "mean_difference": -0.075, "mean_absolute_difference_as_percent_of_the_mean_size": 6.0, "mean_absolute_difference_in_changes_between_members_as_percent_of_their_mean_size": 10.7}}}, {"quantity": "the reaction energy, in eV", "methods_and_checks": ["Plane-wave PAW DFT on slabs in the DFT code, with no zero-point terms. A learned potential proposed the structures, r²SCAN+rVV10 converged them, and any other method is a single point on those. This sort of step missed our check against measurements. Against a barrier that we estimated from the measured lifetime of SiH₃ on Si(001) and an assumed prefactor, with zero-point terms added and the lowest of our mechanisms, r²SCAN+rVV10 was 0.34 eV too low (36% of its size). On the same structures the error was 0.34 eV (37%) in HSE06-D3(BJ), 0.53 eV (56%) in rev-vdW-DF2, 0.40 eV (43%) in RPBE. RPBE has no dispersion term, so can put a state that dispersion binds, as it does a large adsorbed molecule, far too high. The methods' agreement is therefore also counted without it."], "members": [{"member": "Ge, bridging the two atoms of one dimer (Ge and Ge)", "r²SCAN+rVV10": 0.32, "HSE06-D3(BJ)": 0.31, "rev-vdW-DF2": 0.23, "RPBE": 0.32}, {"member": "Si, bridging the two atoms of one dimer (Si and Si)", "note": "Its own record lists a doubt.", "r²SCAN+rVV10": 0.05, "HSE06-D3(BJ)": 0.13, "rev-vdW-DF2": 0.15, "RPBE": 0.19}], "agreement": {"margin": 0.03, "all methods but RPBE": {"on_each_member's_sign": {"agree": 2, "disagree": 0}, "on_each_pair's_order": {"agree": 1, "disagree": 0}}, "all methods": {"on_each_member's_sign": {"agree": 2, "disagree": 0}, "on_each_pair's_order": {"agree": 1, "disagree": 0}}, "HSE06-D3(BJ) against r²SCAN+rVV10": {"on_each_member's_sign": {"agree": 2, "disagree": 0}, "on_each_pair's_order": {"agree": 1, "disagree": 0}, "mean_difference": 0.035, "mean_absolute_difference_as_percent_of_the_mean_size": 24.3, "mean_absolute_difference_in_changes_between_members_as_percent_of_their_mean_size": 33.3}, "rev-vdW-DF2 against r²SCAN+rVV10": {"on_each_member's_sign": {"agree": 2, "disagree": 0}, "on_each_pair's_order": {"agree": 1, "disagree": 0}, "mean_difference": 0.005, "mean_absolute_difference_as_percent_of_the_mean_size": 51.4, "mean_absolute_difference_in_changes_between_members_as_percent_of_their_mean_size": 70.4}, "RPBE against r²SCAN+rVV10": {"on_each_member's_sign": {"agree": 2, "disagree": 0}, "on_each_pair's_order": {"agree": 1, "disagree": 0}, "mean_difference": 0.07, "mean_absolute_difference_as_percent_of_the_mean_size": 37.8, "mean_absolute_difference_in_changes_between_members_as_percent_of_their_mean_size": 51.9}}}]}